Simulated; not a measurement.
{"formula": "Ti5Ni4Zn", "space_group": "P4/mmm", "property": "plasma frequency and Fermi velocity", "method": {"name": "r²SCAN", "program": "The DFT code and BoltzTraP2 26.3.1", "known_error": "In our tests on 28 metals, its plasma frequencies missed the measured ones by 13% in the median and were mostly too high, most of all in the magnets Fe and FeSn, at 1.7 and 2.6 times the measured."}, "notes": ["BoltzTraP2 interpolated the bands from 9088 irreducible k-points. The sums over the Fermi surface are at 300 K, without spin–orbit coupling. The plasma frequency is Drude's, unscreened. All electrons are taken to have one mean free path λ, which isn't calculated. Correlations that make electrons heavier are left out.", "These are the figures of the magnetic order that is given, and can change much with that order.", "The remaining notes are on the crystal's structure and ground state.", "r²SCAN can give a metal moments that are too large, or that the real one lacks, and can choose the wrong order."], "caution": "The crystal's structure or ground state is in some doubt; see the notes after the results.", "structure": {"cell": {"a": 2.912, "c": 16.368}, "sites": [["Ti", "1a", 0, 0, 0], ["Ti", "2g", 0, 0, 0.1934], ["Ti", "2g", 0, 0, 0.3857], ["Ni", "2h", 0.5, 0.5, 0.1065], ["Ni", "2h", 0.5, 0.5, 0.2799], ["Zn", "1d", 0.5, 0.5, 0.5]], "relaxed_in": "r²SCAN", "starting_structure": "a calculated one from the Alexandria database"}, "values": {"plasma_frequency_eV": 4.07, "rms_fermi_velocity_1e5_m_per_s": 3.27, "resistivity_times_mean_free_path_1e-16_ohm_m2": 10.6, "lowest_plasma_frequency_eV": 2.01, "highest_plasma_frequency_eV": 4.78, "resistivity_times_mean_free_path_along_best_axis_1e-16_ohm_m2": 7.74, "resistivity_times_mean_free_path_along_worst_axis_1e-16_ohm_m2": 39.1}, "ground_state": {"method": "r²SCAN", "program": "dft", "energy_above_hull_meV_per_atom": 60, "magnetic_order": "antiferromagnetic", "kind_of_order_is_decided_in_this_method": false}, "notes_on_the_results": {"notes": ["The plasma frequency is 4.78 eV in the ab plane and 2.01 along c, with a root mean square of 4.07. On their own k-mesh, these sums have 0.82 states per eV and atom at the Fermi level.", "The resistivity times λ is 7.74 × 10⁻¹⁶ Ω m² in the ab plane and 39.1 along c, with a harmonic mean of 10.6.", "The remaining notes are on the crystal's structure and ground state.", "The magnetic order is undecided, since the lowest states are too close to rank with confidence."]}, "run_times": {"this_property": ["r²SCAN single point with band energies, 64 runs (20 atoms, 338 k-points, spin-polarised): from 64 s (bands at 110 k-points) to 4.7 min (bands at 303 k-points) on 16 vCPUs (Intel Xeon), summing to 2.3 h.", "BoltzTraP2, band interpolation and Boltzmann transport, 5 runs (20 atoms): from 5 s (36 bands, 42 irreducible k-points) to 21 s (38 bands, 1,328 irreducible k-points) on 4 vCPUs (Intel Xeon), summing to 50 s.", "BoltzTraP2, band interpolation and Boltzmann transport, 2 runs (20 atoms, 38 bands): 1.8 min (3,600 irreducible k-points) and 8.5 min (9,088 irreducible k-points) on 32 vCPUs (AMD EPYC).", "Together these used 43 vCPU-hours."]}}